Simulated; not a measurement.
{"series": "on α-cristobalite SiO₂(101) with 4.9 single silanols per nm²: first ZrL₄ binds at O–H and loses L as HL; and in this step H₂ replaces the grafted group's L with H, releasing HL", "what_changes": "the ligand L", "about": "These values are gathered from the members' own records, and the series may have further members that aren't given here. A pair of members is compared in the methods that have both. The methods disagree on it if two put it in opposite orders, each by more than any stated margin, and it's otherwise too close to tell if one is within that margin. Signs are counted likewise. A percentage is null where the mean size is within the margin. Agreement between methods doesn't show that they're right.", "quantities": [{"quantity": "the barrier from the lowest earlier minimum on the surface to the saddle, in eV", "methods_and_checks": ["Plane-wave PAW DFT on slabs in VASP 6.6.1, with no zero-point terms. A learned potential proposed the structures, r²SCAN+rVV10 converged them, and any other method is a single point on those. This sort of step missed our check against measurements. Against 4 measured apparent activation energies, of silanes with silica's OH and of water with Al–CH₃, with zero-point terms added, r²SCAN+rVV10 was off by 0.27 eV on average (31% of their mean size), and too low in 2. On the same structures the error was 0.26 eV (30%) in HSE06-D3(BJ), 0.28 eV (33%) in rev-vdW-DF2, 0.48 eV (56%) in RPBE. Of 5 differences over 0.3 eV between those cases, r²SCAN+rVV10 had the right sign in 3, and was off by 0.45 eV (55%) on average. One reference was measured in supercritical CO₂, and one is our slope through two measured rates. No barrier of a metal precursor, or on a nitride, was checked. As a rough test of energies, one molecule's ligand exchanges in r²SCAN+rVV10 released this share of a whole cycle's measured heat, which includes the film's condensation: 72% for Al₂O₃. These checks, and any counts of repeated searches, are from calculations in our DFT code, another code. On our DFT code's structures for 81 cases, VASP's barriers and energies differed from that code's by a mean 0.016 eV in r²SCAN+rVV10 (1.4% of their mean size), by 0.009 eV or less in HSE06-D3(BJ) and RPBE (under 1%), and by 0.031 eV in rev-vdW-DF2 (3%). In the 38 quickest of 64 cases that were repeated whole, r²SCAN+rVV10's values differed by a median 0.013 eV (1%). But three of those searches ended with another path or site, and had values up to fourfold, or 1.5 eV, apart. RPBE has no dispersion term, so can put a state that dispersion binds, as it does a large adsorbed molecule, far too high. The methods' agreement is therefore also counted without it."], "members": [{"member": "Cl", "r²SCAN+rVV10": 1.63, "HSE06-D3(BJ)": 1.62, "rev-vdW-DF2": 1.61, "RPBE": 1.64}, {"member": "NEtMe", "note": "Its own record lists a doubt.", "r²SCAN+rVV10": 0.97, "HSE06-D3(BJ)": 1.01, "rev-vdW-DF2": 1.04, "RPBE": 1.01}, {"member": "NMe₂", "note": "Its own record lists a doubt. It counts from a metastable form of the surface, which other members may not.", "r²SCAN+rVV10": 0.84, "HSE06-D3(BJ)": 0.91, "rev-vdW-DF2": 0.94, "RPBE": 1.11}], "agreement": {"margin": 0.03, "all methods but RPBE": {"on_each_member's_sign": {"agree": 3, "disagree": 0}, "on_each_pair's_order": {"agree": 3, "disagree": 0}}, "all methods": {"on_each_member's_sign": {"agree": 3, "disagree": 0}, "on_each_pair's_order": {"agree": 2, "disagree": 1}}, "HSE06-D3(BJ) against r²SCAN+rVV10": {"on_each_member's_sign": {"agree": 3, "disagree": 0}, "on_each_pair's_order": {"agree": 3, "disagree": 0}, "mean_difference": 0.0333, "mean_absolute_difference_as_percent_of_the_mean_size": 3.5, "mean_absolute_difference_in_changes_between_members_as_percent_of_their_mean_size": 10.1}, "rev-vdW-DF2 against r²SCAN+rVV10": {"on_each_member's_sign": {"agree": 3, "disagree": 0}, "on_each_pair's_order": {"agree": 3, "disagree": 0}, "mean_difference": 0.05, "mean_absolute_difference_as_percent_of_the_mean_size": 5.5, "mean_absolute_difference_in_changes_between_members_as_percent_of_their_mean_size": 15.2}, "RPBE against r²SCAN+rVV10": {"on_each_member's_sign": {"agree": 3, "disagree": 0}, "on_each_pair's_order": {"agree": 2, "disagree": 1}, "mean_difference": 0.107, "mean_absolute_difference_as_percent_of_the_mean_size": 9.3, "mean_absolute_difference_in_changes_between_members_as_percent_of_their_mean_size": 32.9}}}, {"quantity": "the largest rise on the whole way from the reactants to the products, any desorption included, in eV", "methods_and_checks": ["Plane-wave PAW DFT on slabs in VASP 6.6.1, with no zero-point terms. A learned potential proposed the structures, r²SCAN+rVV10 converged them, and any other method is a single point on those. This sort of step missed our check against measurements. Against 4 measured apparent activation energies, of silanes with silica's OH and of water with Al–CH₃, with zero-point terms added, r²SCAN+rVV10 was off by 0.27 eV on average (31% of their mean size), and too low in 2. On the same structures the error was 0.26 eV (30%) in HSE06-D3(BJ), 0.28 eV (33%) in rev-vdW-DF2, 0.48 eV (56%) in RPBE. Of 5 differences over 0.3 eV between those cases, r²SCAN+rVV10 had the right sign in 3, and was off by 0.45 eV (55%) on average. One reference was measured in supercritical CO₂, and one is our slope through two measured rates. No barrier of a metal precursor, or on a nitride, was checked. As a rough test of energies, one molecule's ligand exchanges in r²SCAN+rVV10 released this share of a whole cycle's measured heat, which includes the film's condensation: 72% for Al₂O₃. These checks, and any counts of repeated searches, are from calculations in our DFT code, another code. On our DFT code's structures for 81 cases, VASP's barriers and energies differed from that code's by a mean 0.016 eV in r²SCAN+rVV10 (1.4% of their mean size), by 0.009 eV or less in HSE06-D3(BJ) and RPBE (under 1%), and by 0.031 eV in rev-vdW-DF2 (3%). In the 38 quickest of 64 cases that were repeated whole, r²SCAN+rVV10's values differed by a median 0.013 eV (1%). But three of those searches ended with another path or site, and had values up to fourfold, or 1.5 eV, apart. RPBE has no dispersion term, so can put a state that dispersion binds, as it does a large adsorbed molecule, far too high. The methods' agreement is therefore also counted without it."], "members": [{"member": "Cl", "r²SCAN+rVV10": 2.08, "HSE06-D3(BJ)": 1.97, "rev-vdW-DF2": 2.02, "RPBE": 1.68}, {"member": "NEtMe", "note": "Its own record lists a doubt.", "r²SCAN+rVV10": 1.46, "HSE06-D3(BJ)": 1.29, "rev-vdW-DF2": 1.44, "RPBE": 1.03}, {"member": "NMe₂", "note": "Its own record lists a doubt. It counts from a metastable form of the surface, which other members may not.", "r²SCAN+rVV10": 1.36, "HSE06-D3(BJ)": 1.23, "rev-vdW-DF2": 1.37, "RPBE": 1.15}], "agreement": {"margin": 0.03, "all methods but RPBE": {"on_each_member's_sign": {"agree": 3, "disagree": 0}, "on_each_pair's_order": {"agree": 3, "disagree": 0}}, "all methods": {"on_each_member's_sign": {"agree": 3, "disagree": 0}, "on_each_pair's_order": {"agree": 2, "disagree": 1}}, "HSE06-D3(BJ) against r²SCAN+rVV10": {"on_each_member's_sign": {"agree": 3, "disagree": 0}, "on_each_pair's_order": {"agree": 3, "disagree": 0}, "mean_difference": -0.137, "mean_absolute_difference_as_percent_of_the_mean_size": 8.4, "mean_absolute_difference_in_changes_between_members_as_percent_of_their_mean_size": 8.3}, "rev-vdW-DF2 against r²SCAN+rVV10": {"on_each_member's_sign": {"agree": 3, "disagree": 0}, "on_each_pair's_order": {"agree": 3, "disagree": 0}, "mean_difference": -0.0233, "mean_absolute_difference_as_percent_of_the_mean_size": 1.8, "mean_absolute_difference_in_changes_between_members_as_percent_of_their_mean_size": 9.7}, "RPBE against r²SCAN+rVV10": {"on_each_member's_sign": {"agree": 3, "disagree": 0}, "on_each_pair's_order": {"agree": 2, "disagree": 1}, "mean_difference": -0.347, "mean_absolute_difference_as_percent_of_the_mean_size": 21.2, "mean_absolute_difference_in_changes_between_members_as_percent_of_their_mean_size": 30.6}}}, {"quantity": "the saddle's energy from the gas, in eV", "methods_and_checks": ["Plane-wave PAW DFT on slabs in VASP 6.6.1, with no zero-point terms. A learned potential proposed the structures, r²SCAN+rVV10 converged them, and any other method is a single point on those. This sort of step missed our check against measurements. Against 4 measured apparent activation energies, of silanes with silica's OH and of water with Al–CH₃, with zero-point terms added, r²SCAN+rVV10 was off by 0.27 eV on average (31% of their mean size), and too low in 2. On the same structures the error was 0.26 eV (30%) in HSE06-D3(BJ), 0.28 eV (33%) in rev-vdW-DF2, 0.48 eV (56%) in RPBE. Of 5 differences over 0.3 eV between those cases, r²SCAN+rVV10 had the right sign in 3, and was off by 0.45 eV (55%) on average. One reference was measured in supercritical CO₂, and one is our slope through two measured rates. No barrier of a metal precursor, or on a nitride, was checked. As a rough test of energies, one molecule's ligand exchanges in r²SCAN+rVV10 released this share of a whole cycle's measured heat, which includes the film's condensation: 72% for Al₂O₃. These checks, and any counts of repeated searches, are from calculations in our DFT code, another code. On our DFT code's structures for 81 cases, VASP's barriers and energies differed from that code's by a mean 0.016 eV in r²SCAN+rVV10 (1.4% of their mean size), by 0.009 eV or less in HSE06-D3(BJ) and RPBE (under 1%), and by 0.031 eV in rev-vdW-DF2 (3%). In the 38 quickest of 64 cases that were repeated whole, r²SCAN+rVV10's values differed by a median 0.013 eV (1%). But three of those searches ended with another path or site, and had values up to fourfold, or 1.5 eV, apart. RPBE has no dispersion term, so can put a state that dispersion binds, as it does a large adsorbed molecule, far too high. The methods' agreement is therefore also counted without it."], "members": [{"member": "Cl", "r²SCAN+rVV10": 1.55, "HSE06-D3(BJ)": 1.52, "rev-vdW-DF2": 1.52, "RPBE": 1.67}, {"member": "NEtMe", "note": "Its own record lists a doubt.", "r²SCAN+rVV10": 0.88, "HSE06-D3(BJ)": 0.91, "rev-vdW-DF2": 0.93, "RPBE": 1.03}, {"member": "NMe₂", "note": "Its own record lists a doubt. It counts from a metastable form of the surface, which other members may not.", "r²SCAN+rVV10": 0.75, "HSE06-D3(BJ)": 0.8, "rev-vdW-DF2": 0.83, "RPBE": 1.15}], "agreement": {"margin": 0.03, "all methods but RPBE": {"on_each_member's_sign": {"agree": 3, "disagree": 0}, "on_each_pair's_order": {"agree": 3, "disagree": 0}}, "all methods": {"on_each_member's_sign": {"agree": 3, "disagree": 0}, "on_each_pair's_order": {"agree": 2, "disagree": 1}}, "HSE06-D3(BJ) against r²SCAN+rVV10": {"on_each_member's_sign": {"agree": 3, "disagree": 0}, "on_each_pair's_order": {"agree": 3, "disagree": 0}, "mean_difference": 0.0167, "mean_absolute_difference_as_percent_of_the_mean_size": 3.5, "mean_absolute_difference_in_changes_between_members_as_percent_of_their_mean_size": 10.0}, "rev-vdW-DF2 against r²SCAN+rVV10": {"on_each_member's_sign": {"agree": 3, "disagree": 0}, "on_each_pair's_order": {"agree": 3, "disagree": 0}, "mean_difference": 0.0333, "mean_absolute_difference_as_percent_of_the_mean_size": 5.0, "mean_absolute_difference_in_changes_between_members_as_percent_of_their_mean_size": 13.7}, "RPBE against r²SCAN+rVV10": {"on_each_member's_sign": {"agree": 3, "disagree": 0}, "on_each_pair's_order": {"agree": 2, "disagree": 1}, "mean_difference": 0.223, "mean_absolute_difference_as_percent_of_the_mean_size": 21.1, "mean_absolute_difference_in_changes_between_members_as_percent_of_their_mean_size": 35.0}}}, {"quantity": "the adsorption energy, in eV", "methods_and_checks": ["Plane-wave PAW DFT on slabs in VASP 6.6.1, with no zero-point terms. A learned potential proposed the structures, r²SCAN+rVV10 converged them, and any other method is a single point on those. This sort of step missed our check against measurements. Against 4 measured apparent activation energies, of silanes with silica's OH and of water with Al–CH₃, with zero-point terms added, r²SCAN+rVV10 was off by 0.27 eV on average (31% of their mean size), and too low in 2. On the same structures the error was 0.26 eV (30%) in HSE06-D3(BJ), 0.28 eV (33%) in rev-vdW-DF2, 0.48 eV (56%) in RPBE. Of 5 differences over 0.3 eV between those cases, r²SCAN+rVV10 had the right sign in 3, and was off by 0.45 eV (55%) on average. One reference was measured in supercritical CO₂, and one is our slope through two measured rates. No barrier of a metal precursor, or on a nitride, was checked. As a rough test of energies, one molecule's ligand exchanges in r²SCAN+rVV10 released this share of a whole cycle's measured heat, which includes the film's condensation: 72% for Al₂O₃. These checks, and any counts of repeated searches, are from calculations in our DFT code, another code. On our DFT code's structures for 81 cases, VASP's barriers and energies differed from that code's by a mean 0.016 eV in r²SCAN+rVV10 (1.4% of their mean size), by 0.009 eV or less in HSE06-D3(BJ) and RPBE (under 1%), and by 0.031 eV in rev-vdW-DF2 (3%). In the 38 quickest of 64 cases that were repeated whole, r²SCAN+rVV10's values differed by a median 0.013 eV (1%). But three of those searches ended with another path or site, and had values up to fourfold, or 1.5 eV, apart. RPBE has no dispersion term, so can put a state that dispersion binds, as it does a large adsorbed molecule, far too high. The methods' agreement is therefore also counted without it."], "members": [{"member": "Cl", "r²SCAN+rVV10": -0.08, "HSE06-D3(BJ)": -0.1, "rev-vdW-DF2": -0.09, "RPBE": 0.03}, {"member": "NEtMe", "note": "Its own record lists a doubt.", "r²SCAN+rVV10": -0.09, "HSE06-D3(BJ)": -0.11, "rev-vdW-DF2": -0.1, "RPBE": 0.02}, {"member": "NMe₂", "note": "Its own record lists a doubt. It counts from a metastable form of the surface, which other members may not.", "r²SCAN+rVV10": -0.1, "HSE06-D3(BJ)": -0.11, "rev-vdW-DF2": -0.11, "RPBE": 0.04}], "agreement": {"margin": 0.03, "all methods but RPBE": {"on_each_member's_sign": {"agree": 3, "disagree": 0}, "on_each_pair's_order": {"agree": 0, "disagree": 0, "too_close_to_tell": 3}}, "all methods": {"on_each_member's_sign": {"agree": 0, "disagree": 1, "too_close_to_tell": 2}, "on_each_pair's_order": {"agree": 0, "disagree": 0, "too_close_to_tell": 3}}, "HSE06-D3(BJ) against r²SCAN+rVV10": {"on_each_member's_sign": {"agree": 3, "disagree": 0}, "on_each_pair's_order": {"agree": 0, "disagree": 0, "too_close_to_tell": 3}, "mean_difference": -0.0167, "mean_absolute_difference_as_percent_of_the_mean_size": 18.5, "mean_absolute_difference_in_changes_between_members_as_percent_of_their_mean_size": null}, "rev-vdW-DF2 against r²SCAN+rVV10": {"on_each_member's_sign": {"agree": 3, "disagree": 0}, "on_each_pair's_order": {"agree": 0, "disagree": 0, "too_close_to_tell": 3}, "mean_difference": -0.01, "mean_absolute_difference_as_percent_of_the_mean_size": 11.1, "mean_absolute_difference_in_changes_between_members_as_percent_of_their_mean_size": null}, "RPBE against r²SCAN+rVV10": {"on_each_member's_sign": {"agree": 0, "disagree": 1, "too_close_to_tell": 2}, "on_each_pair's_order": {"agree": 0, "disagree": 0, "too_close_to_tell": 3}, "mean_difference": 0.12, "mean_absolute_difference_as_percent_of_the_mean_size": 133.3, "mean_absolute_difference_in_changes_between_members_as_percent_of_their_mean_size": null}}}, {"quantity": "the reaction energy, in eV", "methods_and_checks": ["Plane-wave PAW DFT on slabs in VASP 6.6.1, with no zero-point terms. A learned potential proposed the structures, r²SCAN+rVV10 converged them, and any other method is a single point on those. This sort of step missed our check against measurements. Against 4 measured apparent activation energies, of silanes with silica's OH and of water with Al–CH₃, with zero-point terms added, r²SCAN+rVV10 was off by 0.27 eV on average (31% of their mean size), and too low in 2. On the same structures the error was 0.26 eV (30%) in HSE06-D3(BJ), 0.28 eV (33%) in rev-vdW-DF2, 0.48 eV (56%) in RPBE. Of 5 differences over 0.3 eV between those cases, r²SCAN+rVV10 had the right sign in 3, and was off by 0.45 eV (55%) on average. One reference was measured in supercritical CO₂, and one is our slope through two measured rates. No barrier of a metal precursor, or on a nitride, was checked. As a rough test of energies, one molecule's ligand exchanges in r²SCAN+rVV10 released this share of a whole cycle's measured heat, which includes the film's condensation: 72% for Al₂O₃. These checks, and any counts of repeated searches, are from calculations in our DFT code, another code. On our DFT code's structures for 81 cases, VASP's barriers and energies differed from that code's by a mean 0.016 eV in r²SCAN+rVV10 (1.4% of their mean size), by 0.009 eV or less in HSE06-D3(BJ) and RPBE (under 1%), and by 0.031 eV in rev-vdW-DF2 (3%). In the 38 quickest of 64 cases that were repeated whole, r²SCAN+rVV10's values differed by a median 0.013 eV (1%). But three of those searches ended with another path or site, and had values up to fourfold, or 1.5 eV, apart. RPBE has no dispersion term, so can put a state that dispersion binds, as it does a large adsorbed molecule, far too high. The methods' agreement is therefore also counted without it."], "members": [{"member": "Cl", "r²SCAN+rVV10": 2.0, "HSE06-D3(BJ)": 1.88, "rev-vdW-DF2": 1.94, "RPBE": 1.68}, {"member": "NEtMe", "note": "Its own record lists a doubt.", "r²SCAN+rVV10": 0.95, "HSE06-D3(BJ)": 0.82, "rev-vdW-DF2": 0.94, "RPBE": 0.04}, {"member": "NMe₂", "note": "Its own record lists a doubt. It counts from a metastable form of the surface, which other members may not.", "r²SCAN+rVV10": 1.0, "HSE06-D3(BJ)": 0.89, "rev-vdW-DF2": 1.01, "RPBE": 0.33}], "agreement": {"margin": 0.03, "all methods but RPBE": {"on_each_member's_sign": {"agree": 3, "disagree": 0}, "on_each_pair's_order": {"agree": 3, "disagree": 0}}, "all methods": {"on_each_member's_sign": {"agree": 3, "disagree": 0}, "on_each_pair's_order": {"agree": 3, "disagree": 0}}, "HSE06-D3(BJ) against r²SCAN+rVV10": {"on_each_member's_sign": {"agree": 3, "disagree": 0}, "on_each_pair's_order": {"agree": 3, "disagree": 0}, "mean_difference": -0.12, "mean_absolute_difference_as_percent_of_the_mean_size": 9.1, "mean_absolute_difference_in_changes_between_members_as_percent_of_their_mean_size": 1.9}, "rev-vdW-DF2 against r²SCAN+rVV10": {"on_each_member's_sign": {"agree": 3, "disagree": 0}, "on_each_pair's_order": {"agree": 3, "disagree": 0}, "mean_difference": -0.02, "mean_absolute_difference_as_percent_of_the_mean_size": 2.0, "mean_absolute_difference_in_changes_between_members_as_percent_of_their_mean_size": 6.7}, "RPBE against r²SCAN+rVV10": {"on_each_member's_sign": {"agree": 3, "disagree": 0}, "on_each_pair's_order": {"agree": 3, "disagree": 0}, "mean_difference": -0.633, "mean_absolute_difference_as_percent_of_the_mean_size": 48.1, "mean_absolute_difference_in_changes_between_members_as_percent_of_their_mean_size": 56.2}}}]}